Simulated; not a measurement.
{"formula": "CoSn1.5Zr0.5", "space_group": "I4/mcm", "property": "random alloy", "of": {"alloy": "Co(Sn1-xZrx)2", "x": 0.25}, "method": {"name": "r²SCAN on a special quasirandom cell of 48 atoms, at 0 K and without the entropy of mixing", "program": "The DFT code, and icet 4.0 for the arrangement", "known_error": "We have no test on such alloys, and in our tests on eight alloys of two metals, the mixing energy missed the measured or fitted one by 17 meV per atom on average, and by 48 in Cu–Au."}, "notes": ["In our tests on metals, r²SCAN made strong magnets' moments 14% too large on average, and gave moments to many that have no magnetic order, which can also shift a mixing energy.", "r²SCAN puts the magnetic metals Cr, Fe and Co too low in energy beside many of their compounds, so one that has been made can seem unstable, most of all where that element is among its competing phases. In our tests, the formation energies of CoSb, Co₂P, Zr₂Co, HfCo₂, FeGe, FeSi and Cr₃Si lay about 0.1 to 0.2 eV per atom above measured ones, but those of Pt's alloys with Cr or Fe (CrPt₃, FePt, FePt₃ and Fe₃Pt) lay about as far below. r²SCAN puts grey tin, the reference for Sn, about 0.1 eV per atom too far below white tin, the metal (against the real difference in Mehl et al., arXiv:2010.07168). So a metal's formation energy can be about 0.1 eV too high for each Sn atom, as our fit to measured intermetallics also finds, with a wide scatter. That changes its energy above the hull only where elemental Sn is a competing phase."], "caution": "Some of these results are doubtful; see the notes after them.", "structure": {"cell": {"a": 6.348, "c": 5.412}, "sites": [["Co", "4a", 0, 0, 0.25], [{"Sn": 0.75, "Zr": 0.25}, "8h", 0.1682, 0.6682, 0]], "relaxed_in": "r²SCAN", "starting_structure": "one between the relaxed CoSn2 and Zr2Co, both begun in the structure of CoSn2, which is a measured one from the Crystallography Open Database"}, "values": {"mixing_energy_meV_per_atom": -120.8, "interaction_parameter_eV_per_shared_site": -0.966, "formation_energy_eV_per_atom": -0.078, "net_spin_moment_μB_per_atom": null, "mean_sizes_of_spin_moments_in_atomic_spheres_μB": {"Co": 0.73}, "density_g_per_cm3": 8.61, "volume_Å3_per_atom": 18.17, "volume_above_vegards_law_percent": -0.5}, "ground_state": {"method": "r²SCAN", "program": "dft", "energy_above_hull_meV_per_atom": 186}, "notes_on_the_results": {"notes": ["Those differ slightly, which adds to the error of any difference between the runs, and can by itself fail a check.", "Among measured and predicted phases the hull is of Co2ZrSn (Fm-3m) and Sn, and lies 307 meV per atom below the end members in this structure, from which the mixing energy is taken.", "The mixing energy takes the end members on the cell's own k-points, and would be −120.7 meV per atom with them on their usual meshes. In our tests on small cells of metals, the k-points left errors of up to 4 meV per atom in the mixing energy.", "The cell's spins were started in the antiferromagnetic order that was found for CoSn2. No other start was tried, so a lower state may exist, and a real alloy's spins may be disordered. The mixing energy is taken from each end member's own lowest state, which for Zr2Co is antiferromagnetic.", "Of its spins, 1 of the 15 on Co ended reversed.", "The structure is the supercell's average, in CoSn2's symmetry, and the atoms lie up to 0.27 Å from its sites. A learned potential took the relaxation's first steps, and DFT finished it.", "The formation energy is relative to ferromagnetic fcc Co (lower in r²SCAN than its usual form), grey Sn and ω-Zr (lower in r²SCAN than its usual form).", "The cell's net moment of 0.02 μB per atom doesn't count as a value, since it may depend on this one arrangement, and on how its spins were started."]}, "run_times": {"this_property": ["r²SCAN single point, 13 runs: from 4 s (6 atoms, 7×7×7 k-mesh, light settings) to 19 s (12 atoms, 144 k-points, spin-polarised, light settings) on 4 vCPUs, summing to 2.2 min.", "r²SCAN single point (12 atoms, 180 k-points, spin-polarised, light settings): 15 s on 16 vCPUs (AMD EPYC).", "r²SCAN relaxation, 2 runs (6 atoms, 7×7×7 k-mesh): 6 s (5 steps) and 6 s (4 steps) on 4 vCPUs (Intel Xeon 6975P-C).", "r²SCAN relaxation, 2 runs: 7 s (6 atoms, 768 k-points, 4 steps) and 13 s (12 atoms, 180 k-points, spin-polarised, 5 steps) on 16 vCPUs (AMD EPYC).", "r²SCAN single point with band energies (12 atoms, 384 k-points, bands at 123 k-points, spin-polarised): 67 s on 4 vCPUs (Intel Xeon 6975P-C).", "r²SCAN single point with density of states (12 atoms, 108 k-points, 864-point k-mesh for the density of states, spin-polarised): 40 s on 4 vCPUs (Intel Xeon Platinum 8488C).", "r²SCAN+SOC single point with density of states (12 atoms, 108 k-points, 864-point k-mesh for the density of states): 2.0 min on 16 vCPUs (AMD EPYC).", "The learned potential PET-OMat, first guess at the structure, which DFT may not use (6 atoms): 9 s on 4 vCPUs (AMD EPYC).", "r²SCAN single point, 15 runs: from 8 s (6 atoms, 7×7×7 k-mesh, light settings) to 79 s (12 atoms, 96 k-points, spin-polarised, light settings) on 4 vCPUs (AMD EPYC), summing to 6.9 min.", "r²SCAN single point, 8 runs (spin-polarised): from 17 s (12 atoms, 500 k-points) to 11 min (48 atoms, 5×5×5 k-mesh) on 16 vCPUs (AMD EPYC), summing to 14 min.", "r²SCAN relaxation, 3 runs (spin-polarised, 5 steps): from 9 s (6 atoms, 7×7×7 k-mesh) to 13 min (48 atoms, 4×4×4 k-mesh) on 16 vCPUs (AMD EPYC), summing to 13 min.", "r²SCAN relaxation, 2 runs (6 atoms, 5×5×5 k-mesh, spin-polarised): 13 s (2 steps) and 32 s (7 steps) on 4 vCPUs (AMD EPYC).", "r²SCAN single point, 3 runs (6 atoms, spin-polarised): from 27 s (192 k-points, light settings) to 90 s (45 k-points) on 4 vCPUs (AMD EPYC), summing to 2.5 min.", "r²SCAN single point with band energies (12 atoms, 384 k-points, bands at 193 k-points, spin-polarised): 43 s on 16 vCPUs (AMD EPYC).", "The learned potential PET-OMat, relaxations of the shaken end members, with the choice of their supercell (48 atoms): 19 s on 4 vCPUs (AMD EPYC).", "icet and the learned potential PET-OMat, search for a special quasirandom structure, and its relaxation to start DFT from (48 atoms): 29 s on 4 vCPUs (AMD EPYC).", "r²SCAN relaxation, unconverged (48 atoms, 4×4×4 k-mesh, spin-polarised, 6 steps): 36 min on 16 vCPUs (AMD EPYC).", "Together these used 19 vCPU-hours.", "Of these, the runs added for a random alloy's supercell (methods run: r²SCAN, a learned potential) used 18 vCPU-hours.", "A calculation may also rest on runs that weren't added for it.", "Its runs, timed or not, include those on its pure end members."]}}